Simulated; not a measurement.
{"series": "B–F pairs in conductors", "what_changes": "the host", "about": "These values are gathered from the members' own records, and the series may have further members that aren't given here. A pair of members is compared in the methods that have both. The methods disagree on it if two put it in opposite orders, each by more than any stated margin, and it's otherwise too close to tell if one is within that margin. Signs are counted likewise. A percentage is null where the mean size is within the margin. Agreement between methods doesn't show that they're right.", "quantities": [{"quantity": "the greatest binding energy among the forms calculated, positive where the two attract, in eV", "methods_and_checks": ["Plane-wave PAW DFT in VASP 6.6.1, at 0 K and with no zero-point energy, in one periodic supercell of the ideal crystal. The learned potential PET-MAD proposed starts, and r²SCAN relaxed them. PBEsol and RPBE are single points on those structures, scaled to each one's own volume, and might themselves prefer others. All three share r²SCAN's corrections for a denser k-mesh and for elastic images. Against five measured pairs of substitutional metals in Cu and Ag, r²SCAN's mean error is 0.03 eV (29%), and it missed our mark on their differences, so close members may be out of order. It binds six measured pairs with interstitial guests in Nb and Ta 8 to 80% too weakly, which met our mark for two interstitials, and missed it for an interstitial with a substitutional guest. Compounds haven't been checked. In three tests in Al and Cu, a larger cell moved r²SCAN's values by 0.001 to 0.08 eV (2 to 60%)."], "members": [{"member": "Cu, with B (between the sites) and F (in place of Cu)", "note": "r²SCAN's are 1.42 Å apart. Its own record lists doubts.", "r²SCAN": 0.991, "PBEsol": 1.094, "RPBE": 0.829}, {"member": "Mo, with B (between the sites) and F (off-centre in a vacancy of Mo)", "note": "r²SCAN's are 2.26 Å apart. Its own record lists doubts.", "r²SCAN": 1.971, "PBEsol": 2.013, "RPBE": 1.709}], "agreement": {"margin": 0.02, "all methods": {"on_each_member's_sign": {"agree": 2, "disagree": 0}, "on_each_pair's_order": {"agree": 1, "disagree": 0}}, "PBEsol against r²SCAN": {"on_each_member's_sign": {"agree": 2, "disagree": 0}, "on_each_pair's_order": {"agree": 1, "disagree": 0}, "mean_difference": 0.0725, "mean_absolute_difference_as_percent_of_the_mean_size": 4.9, "mean_absolute_difference_in_changes_between_members_as_percent_of_their_mean_size": 6.2}, "RPBE against r²SCAN": {"on_each_member's_sign": {"agree": 2, "disagree": 0}, "on_each_pair's_order": {"agree": 1, "disagree": 0}, "mean_difference": -0.212, "mean_absolute_difference_as_percent_of_the_mean_size": 14.3, "mean_absolute_difference_in_changes_between_members_as_percent_of_their_mean_size": 10.2}}}, {"quantity": "the binding energy of the closest form calculated (r²SCAN's lowest of any within 0.15 Å of the least distance), positive where the two attract, in eV", "methods_and_checks": ["Plane-wave PAW DFT in VASP 6.6.1, at 0 K and with no zero-point energy, in one periodic supercell of the ideal crystal. The learned potential PET-MAD proposed starts, and r²SCAN relaxed them. PBEsol and RPBE are single points on those structures, scaled to each one's own volume, and might themselves prefer others. All three share r²SCAN's corrections for a denser k-mesh and for elastic images. Against five measured pairs of substitutional metals in Cu and Ag, r²SCAN's mean error is 0.03 eV (29%), and it missed our mark on their differences, so close members may be out of order. It binds six measured pairs with interstitial guests in Nb and Ta 8 to 80% too weakly, which met our mark for two interstitials, and missed it for an interstitial with a substitutional guest. Compounds haven't been checked. In three tests in Al and Cu, a larger cell moved r²SCAN's values by 0.001 to 0.08 eV (2 to 60%)."], "members": [{"member": "Cu, with B (between the sites) and F (in place of Cu)", "note": "r²SCAN's are 1.42 Å apart. Its own record lists doubts.", "r²SCAN": 0.991, "PBEsol": 1.094, "RPBE": 0.829}, {"member": "Mo, with B (between the sites) and F (off-centre in a vacancy of Mo)", "note": "r²SCAN's are 1.47 Å apart. Its own record lists doubts.", "r²SCAN": 1.747, "PBEsol": 1.973, "RPBE": 1.622}], "agreement": {"margin": 0.02, "all methods": {"on_each_member's_sign": {"agree": 2, "disagree": 0}, "on_each_pair's_order": {"agree": 1, "disagree": 0}}, "PBEsol against r²SCAN": {"on_each_member's_sign": {"agree": 2, "disagree": 0}, "on_each_pair's_order": {"agree": 1, "disagree": 0}, "mean_difference": 0.165, "mean_absolute_difference_as_percent_of_the_mean_size": 12.0, "mean_absolute_difference_in_changes_between_members_as_percent_of_their_mean_size": 16.3}, "RPBE against r²SCAN": {"on_each_member's_sign": {"agree": 2, "disagree": 0}, "on_each_pair's_order": {"agree": 1, "disagree": 0}, "mean_difference": -0.144, "mean_absolute_difference_as_percent_of_the_mean_size": 10.5, "mean_absolute_difference_in_changes_between_members_as_percent_of_their_mean_size": 4.9}}}]}